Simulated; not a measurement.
{"formula": "LuFeO3", "space_group": "P6_3cm", "property": "refractive index and optical absorption", "method": {"name": "r²SCAN+U by independent particles, moved to HSE06's gap, without excitons, local fields, phonons or spin–orbit coupling", "program": "dft", "known_error": "We have no test on magnets, and in our tests on 54 other crystals with direct gaps over 1.2 eV, it missed the refractive index measured below the gap by 3% on average."}, "notes": ["In a magnet one shift for all transitions is crude, and those within an ion's own shell, which colour many such crystals, are missing. Its magnetic order, with its orbitals, has less symmetry than the given structure, and so adds to any difference between polarisations. Domains, or warmth, would average that part out.", "r²SCAN puts lutetium's filled 4f level too high, so it may form the valence top here or mix into it, where a real crystal's doesn't.", "The onsets share the error of HSE06's gap. In our tests on 44 magnetic insulators of 3d metals, HSE06 missed the measured gap, mostly an edge of absorption, by 0.7 eV on average, and was usually too wide.", "The remaining notes are on the crystal's structure and ground state.", "In our tests on oxides, the gap in r²SCAN with a U missed measured ones by 0.5 eV on average, and was about as often too wide as too narrow.", "r²SCAN+U can choose the wrong magnetic order, or give one to a crystal that really has none."], "caution": "Some of these results are doubtful; see the notes after them.", "values": {"refractive_index_at_long_wavelengths": 2.1, "electronic_permittivity": 4.43, "refractive_index_at_589_nm": 2.19, "refractive_index_at_589_nm_by_polarisation": {"across c": 2.17, "along c": 2.23}, "birefringence_at_long_wavelengths": 0.09, "birefringence_at_589_nm": 0.104, "abbe_number": 15, "onset_of_direct_absorption_at_1_per_μm_eV": 3.05, "onset_above_band_gap_eV": 0.03, "onset_of_direct_absorption_at_10_per_μm_eV": 4.14, "direct_absorption_at_589_nm_per_μm": 0, "efficiency_of_an_ideal_solar_cell_0.5_μm_thick_by_direct_absorption_percent": 3.9}, "structure": {"cell": {"a": 5.966, "c": 11.722}, "sites": [["Lu", "2a", 0, 0, 0], ["Lu", "4b", "1/3", "2/3", 0.0439], ["Fe", "6c", 0.334, 0, 0.2759], ["O", "2a", 0, 0, 0.3003], ["O", "4b", "1/3", "2/3", 0.2555], ["O", "6c", 0.3044, 0, 0.1105], ["O", "6c", 0.3621, 0, 0.4397]], "relaxed_in": "r²SCAN+U (U = 2.5 eV on Fe)", "starting_structure": "a calculated one from the Materials Project"}, "measured": ["The measured optical gap is 2 ± 0.1 eV, taking the gap as direct, at an unstated temperature, by optical absorption, on a film, taken here to be of the form with space group P6_3cm (Wang et al., arXiv:1210.0076, 2012).", "A measured optical gap includes the effect of vibrations, which usually narrow it, by as much as 1 eV in the widest gaps. The exciton's binding lowers it too, and only some calculations include that. It can lie above a calculated one where the gap is indirect or forbidden, or where it is read from a Tauc plot, which depends on the kind of transition that is assumed."], "ground_state": {"method": "r²SCAN+U", "program": "dft", "energy_above_hull_meV_per_atom": 0, "magnetic_order": "antiferromagnetic"}, "notes_on_the_results": {"notes": ["Every transition is moved up by 1.10 eV, which makes the least direct gap 3.05 eV, as in HSE06. The band gap in HSE06 is 3.02 eV, and without phonons nothing is absorbed between the two.", "The transition across r²SCAN+U's least direct gap is forbidden or nearly so: its Kane energy 2|p|²/m is under 0.01 eV. The first transition at that point whose mean Kane energy is 1 eV or more lies 2.43 eV higher.", "Some polarisation reaches 1 per μm at 3.05 eV, and at 3.33 eV all of them do, a spread of 0.28 eV. By axis, it is first reached at 3.05 eV across c and 3.33 eV along c.", "Up to 10 eV, the mean ε₂, smoothed by 0.1 eV, has peaks of 0.97 at 3.2 eV, 3.3 at 4.9 eV, 3.1 at 6.6 eV and 4.8 at 8.3 eV.", "Sunlight (AM1.5G) offers 1.8 mA/cm² above the band gap of 3.02 eV, of which a film 500 nm thick on a mirror, with no reflection at its front, absorbs 1.6. With only the radiative loss of a perfect absorber with that gap, a film's efficiency would be 3.9%.", "The order of its spins splits polarisations that the given structure makes alike, so the spread of the onsets is unsure, and the birefringence may owe something to that order.", "The remaining notes are on the crystal's structure and ground state.", "In rougher runs, whose k-points may differ, another magnetic order lies only 0.1 meV per Fe above the one that is given, and has a gap in r²SCAN+U that is about 0.3 eV narrower.", "A non-collinear magnetic order, of which none was calculated, is likely to be lower.", "In its magnetic order, a distortion shifts atoms by up to 0.02 Å, which is averaged out in the structure that is given."]}, "run_times": {"this_property": ["HSE06 single point with band energies (60 atoms, 8 k-points, bands at 3 k-points, spin-polarised): 3.0 min on 32 vCPUs (AMD EPYC).", "r²SCAN+U single point with independent-particle optics (60 atoms, 96 k-points, 636 bands, k·p interpolation between the k-points, spin-polarised): 15 min on 16 vCPUs (AMD EPYC).", "r²SCAN+U single point with independent-particle optics (60 atoms, 96 k-points, 1 k-point for the optics, 201 empty bands, spin-polarised): 18 min on 16 vCPUs (AMD EPYC).", "Together these used 10 vCPU-hours."]}}